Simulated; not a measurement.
{"formula": "KCdSb", "space_group": "P4/nmm", "property": "point defect", "of": {"defect": "interstitial K"}, "method": {"name": "r²SCAN+rVV10 supercell at one k-point, searched from several starting structures in PBEsol, corrected for its size, and set against HSE06's band edges", "program": "VASP 6.6.1, with our DFT code for the band edges and the permittivity, and pydefect 0.10.1 for the correction", "known_error": "This sort of defect wasn't checked systematically, but donors' levels deeper than 0.1 eV were 0.4 eV from measured ones on average, and anion vacancies' 0.6 eV; formation energies were 0.5 eV off for Schottky and Frenkel pairs, nearly all in halides, and a like calculation of neutral oxygen vacancies was 0.8 eV off; those tests had no host whose gap r²SCAN closes."}, "notes": ["The remaining notes are on the crystal's structure and ground state.", "A real form can lie above another if it is made at high pressure or temperature. DFT can also misrank two forms, as r²SCAN puts rutile above anatase, and hcp Co above bcc."], "caution": "Some of these results are doubtful; see the notes after them.", "values": {"host_band_gap_eV": 0.37, "stable_charges": [1, 0], "transition_levels": [{"charges": "+1/0", "above_valence_band_eV": 0.36, "below_conduction_band_eV": 0.01, "kind": "shallow donor"}], "formation_energy_with_fermi_level_at_valence_band_top_eV": {"+1": 0.92, "0": 1.28}, "formation_energy_with_fermi_level_in_mid_gap_eV": 1.1, "growth_for_these_energies": {"favours_the_defect": "most", "chemical_potentials_from_elements_at_0_K_eV": {"K": -0.45}, "in_equilibrium_with": ["solid KCd₁₃ from the Materials Project", "solid K₁₁Cd₂Sb₅ from the Materials Project"]}, "opposite_growth": {"chemical_potentials_from_elements_at_0_K_eV": {"K": -1.38}, "in_equilibrium_with": ["solid CdSb from the Materials Project"], "adds_to_formation_energy_eV": 0.93}}, "structure": {"origin_choice": 2, "cell": {"a": 4.786, "c": 8.218}, "sites": [["K", "2c", 0.25, 0.25, 0.3431], ["Cd", "2a", 0.75, 0.25, 0], ["Sb", "2c", 0.25, 0.25, 0.7877]], "relaxed_in": "r²SCAN+rVV10", "starting_structure": "a calculated one from the Materials Project"}, "ground_state": {"method": "r²SCAN+rVV10", "program": "our DFT code", "energy_above_hull_meV_per_atom": 6, "magnetic_order": "none"}, "notes_on_the_results": {"notes": ["Charges from +1 to −1 were calculated, in a supercell of 48 atoms whose images lie 12.6 Å apart. There, at one mean-value k-point, away from Γ, VASP relaxed six defect structures with PBEsol, and then, with r²SCAN+rVV10, the best at each charge that the defect held. A relaxation stops, often at its first step in the second functional, once it is predicted to gain under 4 meV more in the first or 8 meV in the second, and that gain is counted. One that runs out of steps may have up to 50 meV left. The size correction (after Kumagai and Oba) uses a static permittivity of 9.7 to 19.0 by axis, from our DFT code's perturbation theory with r²SCAN. That functional gives this crystal a direct gap of only 0.08 eV, so the permittivity is a rough one, from a coarse k-mesh that avoids the points of high symmetry.", "Aligned by the mean electrostatic potential, HSE06's valence-band top lies 0.12 eV below r²SCAN+rVV10's, and its conduction-band bottom 0.22 eV above r²SCAN+rVV10's, whose gap is 0.04 eV with the supercell's settings. Since its bands meet or nearly do, r²SCAN+rVV10's edges needn't be the same states as HSE06's, so whatever rests on them is rough. Spin–orbit coupling is left out, and may narrow that gap by up to a few tenths of an eV. Unless it is said below, a deep level stays put while those edges move, so its depth changes by that edge's shift.", "The level (+1/0) is shallow: no deeper state of its electron was found by a search that began in PBEsol, and a hydrogen-like model with a calculated band mass of 0.19 free-electron masses binds it by roughly 0.011 eV.", "At a charge of +1, it has 4 K at 3.07 Å and 4 Sb at 3.33 Å.", "From its element at 0 K, whatever else that would form, it costs 0.45 eV less.", "Only its likeliest places were calculated, so a lower one may have been missed. With so narrow a gap in r²SCAN the bands are far from parabolic, so the band mass is rough, and so is a shallow level's depth. Only the nearest neighbours are listed, so longer bonds may be left out.", "The remaining notes are on the crystal's structure and ground state.", "The crystal lies 6 meV per atom above another structure of this formula, one built by analogy with a form of NaCdSb, in space group Pnma.", "In r²SCAN+rVV10, a gap as narrow as this crystal's is often half the real one, or less."]}, "run_times": {"this_property": ["Our DFT code, r²SCAN single point, 2 runs (6 atoms): 9 s (75 k-points) and 17 s (486 k-points) on 4 vCPUs.", "Our DFT code, r²SCAN single point with band energies, 4 runs (6 atoms, 256 k-points): from 11 s (bands at 4 k-points) to 20 s (bands at 126 k-points) on 4 vCPUs (AMD EPYC), summing to 58 s.", "Our DFT code, HSE06 single point with band energies, 6 runs (6 atoms, 72 k-points): from 50 s (bands at 3 k-points) to 77 s (bands at 6 k-points) on 16 vCPUs (AMD EPYC), summing to 6.1 min.", "Our DFT code, r²SCAN single point with band energies (6 atoms, 108 k-points, bands at 4 k-points): 6 s on 4 vCPUs (AMD EPYC).", "Our DFT code, r²SCAN DFPT permittivity and Born charges with their ground state (6 atoms, 75 k-points): 4.0 min on 4 vCPUs (AMD EPYC).", "Our DFT code, r²SCAN DFPT Γ-point phonons with their ground state (6 atoms, 75 k-points): 8.1 min on 4 vCPUs (AMD EPYC).", "pydefect, finite-size charge corrections, 6 runs: 2 s each on 4 vCPUs, summing to 12 s.", "Its runs, timed or not, include those on the perfect crystal, and any on an element, but not those behind its hull of competing phases."]}}